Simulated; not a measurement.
{"formula": "Ca2CuGa3", "space_group": "Pmm2", "property": "plasma frequency and Fermi velocity", "method": {"name": "r²SCAN", "program": "The DFT code and BoltzTraP2 26.3.1", "known_error": "In our tests on 28 metals, its plasma frequencies missed the measured ones by 13% in the median and were mostly too high, most of all in the magnets Fe and FeSn, at 1.7 and 2.6 times the measured."}, "notes": ["BoltzTraP2 interpolated the bands from 1793 irreducible k-points. The sums over the Fermi surface are at 300 K, without spin–orbit coupling. The plasma frequency is Drude's, unscreened. All electrons are taken to have one mean free path λ, which isn't calculated. Correlations that make electrons heavier are left out."], "structure": {"cell": {"a": 3.823, "b": 4.318, "c": 7.636}, "sites": [["Ca", "1a", 0, 0, 0], ["Ca", "1b", 0, 0.5, 0.4866], ["Cu", "1c", 0.5, 0, 0.3267], ["Ga", "1c", 0.5, 0, 0.6513], ["Ga", "1d", 0.5, 0.5, 0.1663], ["Ga", "1d", 0.5, 0.5, 0.8285]], "relaxed_in": "r²SCAN", "starting_structure": "a calculated one from the Alexandria database"}, "values": {"plasma_frequency_eV": 5.39, "rms_fermi_velocity_1e5_m_per_s": 7.71, "resistivity_times_mean_free_path_1e-16_ohm_m2": 13.7, "lowest_plasma_frequency_eV": 3.92, "highest_plasma_frequency_eV": 7.09, "resistivity_times_mean_free_path_along_best_axis_1e-16_ohm_m2": 8.69, "resistivity_times_mean_free_path_along_worst_axis_1e-16_ohm_m2": 25.7}, "ground_state": {"method": "r²SCAN", "program": "dft", "energy_above_hull_meV_per_atom": 18, "magnetic_order": "none"}, "notes_on_the_results": {"notes": ["The plasma frequency is 7.09 eV along a, 4.66 along b and 3.92 along c, with a root mean square of 5.39. On their own k-mesh, these sums have 0.39 states per eV and atom at the Fermi level.", "The resistivity times λ is 8.69 × 10⁻¹⁶ Ω m² along a, 15.3 along b and 25.7 along c, with a harmonic mean of 13.7.", "The remaining notes are on the crystal's structure and ground state.", "The crystal lies 18 meV per atom above another structure of this formula, one from Alexandria in space group Cm."]}, "run_times": {"this_property": ["r²SCAN single point with band energies (6 atoms, 392 k-points, bands at 115 k-points): 21 s on 4 vCPUs (Intel Xeon).", "r²SCAN single point with band energies, 6 runs (6 atoms, 392 k-points): from 6 s (bands at 276 k-points) to 27 s (bands at 1,793 k-points) on 16 vCPUs, summing to 85 s.", "BoltzTraP2, band interpolation and Boltzmann transport, 4 runs (6 atoms, 6 bands): from 9 s (115 irreducible k-points) to 31 s (1,793 irreducible k-points) on 4 vCPUs (AMD EPYC), summing to 67 s.", "Together these used 29 vCPU-minutes."]}}